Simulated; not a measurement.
{"formula": "SnVF5", "space_group": "Immm", "property": "refractive index and optical absorption", "method": {"name": "r²SCAN+U by independent particles, moved to HSE06's gap, without excitons, local fields, phonons or spin–orbit coupling", "program": "dft", "known_error": "We have no test on magnets, and in our tests on 54 other crystals with direct gaps over 1.2 eV, it missed the refractive index measured below the gap by 3% on average."}, "notes": ["In a magnet one shift for all transitions is crude, and those within an ion's own shell, which colour many such crystals, are missing. Its magnetic order, with its orbitals, has less symmetry than the given structure, and so adds to any difference between polarisations. Domains, or warmth, would average that part out.", "The onsets share the error of HSE06's gap. In our tests on 44 magnetic insulators of 3d metals, HSE06 missed the measured gap, mostly an edge of absorption, by 0.7 eV on average, and was usually too wide.", "The remaining notes are on the crystal's structure and ground state.", "In our tests on five chlorides and bromides, the gap in r²SCAN with a U was up to 1.5 eV too narrow. We have tested no fluoride, whose gap may be several eV too narrow.", "r²SCAN+U can choose the wrong magnetic order, or give one to a crystal that really has none."], "caution": "Some of these results are doubtful; see the notes after them.", "structure": {"cell": {"a": 4.002, "b": 6.743, "c": 8.415}, "sites": [["Sn", "2a", 0, 0, 0], ["V", "2c", 0.5, 0.5, 0], ["F", "2d", 0.5, 0, 0.5], ["F", "4h", 0, 0.2877, 0.5], ["F", "4i", 0, 0, 0.274]], "relaxed_in": "r²SCAN+U (U = 1 eV on V)", "starting_structure": "a calculated one from the Alexandria database"}, "values": {"refractive_index_at_long_wavelengths": 1.64, "electronic_permittivity": 2.7, "refractive_index_at_589_nm": 1.67, "refractive_index_at_589_nm_by_polarisation": {"along a": 1.64, "along b": 1.66, "along c": 1.71}, "birefringence_at_long_wavelengths": 0.063, "birefringence_at_589_nm": 0.069, "abbe_number": 32, "onset_of_direct_absorption_at_1_per_μm_eV": 4.73, "onset_above_band_gap_eV": 1.32, "onset_of_direct_absorption_at_10_per_μm_eV": 5.8, "direct_absorption_at_589_nm_per_μm": 0, "efficiency_of_an_ideal_solar_cell_0.5_μm_thick_by_direct_absorption_percent": 0.2}, "ground_state": {"method": "r²SCAN+U", "program": "dft", "energy_above_hull_meV_per_atom": 74, "magnetic_order": "antiferromagnetic"}, "notes_on_the_results": {"notes": ["Every transition is moved up by 1.67 eV, which makes the least direct gap 3.47 eV, as in HSE06. The band gap in HSE06 is 3.42 eV, and without phonons nothing is absorbed between the two.", "The transition across r²SCAN+U's least direct gap is forbidden or nearly so: its Kane energy 2|p|²/m is under 0.01 eV. The first transition at that point whose mean Kane energy is 1 eV or more lies 2.94 eV higher.", "Direct absorption that is under 1 per μm, but can still matter in a thick piece, begins at the least direct gap of 3.47 eV.", "Some polarisation reaches 1 per μm at 4.66 eV, and at 5.16 eV all of them do, a spread of 0.49 eV. By axis, it is first reached at 5.14 eV along a, 4.66 eV along b and 4.92 eV along c. In between, the strongest absorption falls back to 1.1 per μm, at 4.91 eV.", "Up to 10 eV, the mean ε₂, smoothed by 0.1 eV, has peaks of 4.5 at 7.5 eV and 2.0 at 8.7 eV.", "The order of its spins splits polarisations that the given structure makes alike, so the spread of the onsets is unsure, and the birefringence may owe something to that order."]}, "run_times": {"this_property": ["HSE06 single point with band energies (14 atoms, 36 k-points, bands at 4 k-points, spin-polarised): 22 s on 16 vCPUs (AMD EPYC).", "r²SCAN+U single point with independent-particle optics (14 atoms, 180 k-points, 119 bands, k·p interpolation between the k-points, spin-polarised): 56 s on 16 vCPUs (AMD EPYC).", "r²SCAN+U single point with independent-particle optics (14 atoms, 180 k-points, 1 k-point for the optics, 32 empty bands, spin-polarised): 23 s on 16 vCPUs (AMD EPYC).", "Together these used 27 vCPU-minutes."]}}